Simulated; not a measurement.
{"formula": "YB", "space_group": "Pnma", "property": "plasma frequency and Fermi velocity", "method": {"name": "r²SCAN", "program": "The DFT code and BoltzTraP2 26.3.1", "known_error": "In our tests on 28 metals, its plasma frequencies missed the measured ones by 13% in the median and were mostly too high, most of all in the magnets Fe and FeSn, at 1.7 and 2.6 times the measured."}, "notes": ["BoltzTraP2 interpolated the bands from 840 irreducible k-points. The sums over the Fermi surface are at 300 K, without spin–orbit coupling. The plasma frequency is Drude's, unscreened. All electrons are taken to have one mean free path λ, which isn't calculated. Correlations that make electrons heavier are left out.", "These are the figures of the magnetic order that is given, and can change much with that order."], "caution": "Some of these results are doubtful; see the notes after them.", "values": {"plasma_frequency_eV": 1.0, "rms_fermi_velocity_1e5_m_per_s": 1.79, "resistivity_times_mean_free_path_1e-16_ohm_m2": 98.2, "lowest_plasma_frequency_eV": 0.75, "highest_plasma_frequency_eV": 1.35, "resistivity_times_mean_free_path_along_best_axis_1e-16_ohm_m2": 63.6, "resistivity_times_mean_free_path_along_worst_axis_1e-16_ohm_m2": 152}, "structure": {"cell": {"a": 7.482, "b": 5.824, "c": 6.731}, "sites": [["Y", "4c", 0.0944, 0.25, 0.1944], ["Y", "4c", 0.1972, 0.25, 0.6965], ["B", "8d", 0.0812, 0.6027, 0.4923]], "relaxed_in": "r²SCAN", "starting_structure": "a calculated one from the Alexandria database"}, "ground_state": {"method": "r²SCAN", "program": "dft", "energy_above_hull_meV_per_atom": 52, "magnetic_order": "antiferromagnetic"}, "notes_on_the_results": {"notes": ["The plasma frequency is 1.35 eV along b, 0.80 along c and 0.75 along a, with a root mean square of 1.00. On their own k-mesh, these sums have 0.22 states per eV and atom at the Fermi level.", "The resistivity times λ is 63.6 × 10⁻¹⁶ Ω m² along b, 121 along c and 152 along a, with a harmonic mean of 98.2.", "In this method it has few carriers, whose number rests on a slight overlap of the bands, so these figures are only rough.", "The remaining notes are on the crystal's structure and ground state.", "Another structure of this formula, one from Alexandria in space group Cmcm, lies 34 meV per atom below the crystal.", "Only some starts reach its moments, and DFT often gives such a metal moments that the real one lacks, so this one's may not be real."]}, "run_times": {"this_property": ["r²SCAN single point with band energies, 7 runs (16 atoms, 300 k-points, spin-polarised): from 44 s (bands at 54 k-points) to 1.8 min (bands at 840 k-points) on 16 vCPUs (AMD EPYC), summing to 8.6 min.", "BoltzTraP2, band interpolation and Boltzmann transport, 4 runs (16 atoms, 14 bands): from 3 s (54 irreducible k-points) to 10 s (840 irreducible k-points) on 4 vCPUs (AMD EPYC), summing to 22 s.", "Together these used 2.3 vCPU-hours."]}}